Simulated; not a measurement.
{"formula": "La6Sb2Te3Se", "space_group": "C2/m", "property": "band gap", "method": {"name": "HSE06, without phonons or spin–orbit coupling, but for the values that name the coupling", "program": "dft", "known_error": "In our tests HSE06 closed several narrow gaps, of up to 0.3 eV, and an optical one of 0.75 eV. A zero can also be false where the real crystal has a lower symmetry."}, "notes": ["The calculation keeps the crystal's symmetry, so it could miss a gap that needs orbitals or charges to order, or atoms to pair."], "values": {"band_gap_eV": 0.0, "band_gap_with_spin_orbit_eV": 0.0}, "structure": {"cell": {"a": 19.848, "b": 4.535, "c": 9.107, "beta": 103.76}, "sites": [["La", "4i", 0.1592, 0, 0.5837], ["La", "4i", 0.1684, 0, 0.079], ["La", "4i", 0.4997, 0, 0.2676], ["Sb", "4i", 0.3346, 0, 0.1682], ["Te", "2a", 0, 0, 0], ["Te", "4i", 0.3309, 0, 0.6653], ["Se", "2c", 0, 0, 0.5]], "relaxed_in": "r²SCAN+rVV10", "starting_structure": "a calculated one from the Alexandria database"}, "ground_state": {"method": "r²SCAN+rVV10", "program": "dft", "energy_above_hull_meV_per_atom": 12, "band_gap_eV": 0.0, "band_gap_with_spin_orbit_eV": 0.0, "magnetic_order": "none"}, "notes_on_the_results": {"notes": ["When HSE06 is made self-consistent with spin–orbit coupling, there is still no gap."]}, "run_times": {"this_property": ["HSE06 single point with band energies (12 atoms, 36 k-points, bands at 11 k-points): 36 s on 16 vCPUs (AMD EPYC).", "r²SCAN+SOC single point with band energies (12 atoms, 80 k-points, with a search for the band edges over many further k-points): 53 s on 16 vCPUs (AMD EPYC).", "HSE06+SOC single point with band energies (12 atoms, 36 k-points, bands at 3 k-points): 3.5 min on 32 vCPUs (AMD EPYC).", "r²SCAN single point (12 atoms, 24 k-points): 14 s on 4 vCPUs (AMD EPYC).", "r²SCAN single point (12 atoms, 240 k-points): 19 s on 16 vCPUs (AMD EPYC).", "r²SCAN single point with band energies (12 atoms, 135 k-points, bands at 196 k-points): 34 s on 16 vCPUs (AMD EPYC).", "Together these used 2.5 vCPU-hours."]}}